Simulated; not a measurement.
{"series": "on α-cristobalite SiO₂(101) with 4.9 single silanols per nm²: first Si(nPr)L₃ binds at O–H and loses L as HL; and in this step H₂O replaces the grafted group's L with OH, releasing HL, helped by one H₂O from the gas, which passes the proton on", "what_changes": "the ligand L", "about": "These values are gathered from the members' own records, and the series may have further members that aren't given here. A pair of members is compared in the methods that have both. The methods disagree on it if two put it in opposite orders, each by more than any stated margin, and it's otherwise too close to tell if one is within that margin. Signs are counted likewise. A percentage is null where the mean size is within the margin. Agreement between methods doesn't show that they're right.", "quantities": [{"quantity": "the barrier from the lowest earlier minimum on the surface to the saddle, in eV", "methods_and_checks": ["Plane-wave PAW DFT on slabs in the DFT code, with no zero-point terms. A learned potential proposed the structures, r²SCAN+rVV10 converged them, and any other method is a single point on those. This sort of step missed our check against measurements. Against 4 measured apparent activation energies, of silanes with silica's OH and of water with Al–CH₃, with zero-point terms added, r²SCAN+rVV10 was off by 0.27 eV on average (31% of their mean size), and too low in 2. On the same structures the error was 0.26 eV (30%) in HSE06-D3(BJ), 0.28 eV (33%) in rev-vdW-DF2, 0.48 eV (56%) in RPBE. Of 5 differences over 0.3 eV between those cases, r²SCAN+rVV10 had the right sign in 3, and was off by 0.45 eV (55%) on average. One reference was measured in supercritical CO₂, and one is our slope through two measured rates. No barrier of a metal precursor, or on a nitride, was checked. As a rough test of energies, one molecule's ligand exchanges in r²SCAN+rVV10 released this share of a whole cycle's measured heat, which includes the film's condensation: 72% for Al₂O₃. RPBE has no dispersion term, so can put a state that dispersion binds, as it does a large adsorbed molecule, far too high. The methods' agreement is therefore also counted without it. A value “on a cluster” is a hybrid's on the slab, corrected to the named method on a cluster that is cut from it, and so isn't independent of that hybrid's."], "members": [{"member": "Cl", "note": "Its own record lists a doubt.", "r²SCAN+rVV10": 0.93, "CCSD(T) on a cluster": 1.05, "HSE06-D3(BJ)": 0.95, "rev-vdW-DF2": 0.94, "RPBE": 1.01, "ωB97M-V": 0.96}, {"member": "OMe", "r²SCAN+rVV10": 1.29, "CCSD(T) on a cluster": 1.42, "HSE06-D3(BJ)": 1.46, "rev-vdW-DF2": 1.33, "RPBE": 1.58, "ωB97M-V": 1.35}], "agreement": {"margin": 0.03, "all methods but CCSD(T) on a cluster and RPBE": {"on_each_member's_sign": {"agree": 2, "disagree": 0}, "on_each_pair's_order": {"agree": 1, "disagree": 0}}, "all methods": {"on_each_member's_sign": {"agree": 2, "disagree": 0}, "on_each_pair's_order": {"agree": 1, "disagree": 0}}, "HSE06-D3(BJ) against r²SCAN+rVV10": {"on_each_member's_sign": {"agree": 2, "disagree": 0}, "on_each_pair's_order": {"agree": 1, "disagree": 0}, "mean_difference": 0.095, "mean_absolute_difference_as_percent_of_the_mean_size": 8.6, "mean_absolute_difference_in_changes_between_members_as_percent_of_their_mean_size": 41.7}, "rev-vdW-DF2 against r²SCAN+rVV10": {"on_each_member's_sign": {"agree": 2, "disagree": 0}, "on_each_pair's_order": {"agree": 1, "disagree": 0}, "mean_difference": 0.025, "mean_absolute_difference_as_percent_of_the_mean_size": 2.3, "mean_absolute_difference_in_changes_between_members_as_percent_of_their_mean_size": 8.3}, "ωB97M-V against r²SCAN+rVV10": {"on_each_member's_sign": {"agree": 2, "disagree": 0}, "on_each_pair's_order": {"agree": 1, "disagree": 0}, "mean_difference": 0.045, "mean_absolute_difference_as_percent_of_the_mean_size": 4.1, "mean_absolute_difference_in_changes_between_members_as_percent_of_their_mean_size": 8.3}, "CCSD(T) on a cluster against r²SCAN+rVV10": {"on_each_member's_sign": {"agree": 2, "disagree": 0}, "on_each_pair's_order": {"agree": 1, "disagree": 0}, "mean_difference": 0.125, "mean_absolute_difference_as_percent_of_the_mean_size": 11.3, "mean_absolute_difference_in_changes_between_members_as_percent_of_their_mean_size": 2.8}, "RPBE against r²SCAN+rVV10": {"on_each_member's_sign": {"agree": 2, "disagree": 0}, "on_each_pair's_order": {"agree": 1, "disagree": 0}, "mean_difference": 0.185, "mean_absolute_difference_as_percent_of_the_mean_size": 16.7, "mean_absolute_difference_in_changes_between_members_as_percent_of_their_mean_size": 58.3}}}, {"quantity": "the largest rise on the whole way from the reactants to the products, any desorption included, in eV", "methods_and_checks": ["Plane-wave PAW DFT on slabs in the DFT code, with no zero-point terms. A learned potential proposed the structures, r²SCAN+rVV10 converged them, and any other method is a single point on those. This sort of step missed our check against measurements. Against 4 measured apparent activation energies, of silanes with silica's OH and of water with Al–CH₃, with zero-point terms added, r²SCAN+rVV10 was off by 0.27 eV on average (31% of their mean size), and too low in 2. On the same structures the error was 0.26 eV (30%) in HSE06-D3(BJ), 0.28 eV (33%) in rev-vdW-DF2, 0.48 eV (56%) in RPBE. Of 5 differences over 0.3 eV between those cases, r²SCAN+rVV10 had the right sign in 3, and was off by 0.45 eV (55%) on average. One reference was measured in supercritical CO₂, and one is our slope through two measured rates. No barrier of a metal precursor, or on a nitride, was checked. As a rough test of energies, one molecule's ligand exchanges in r²SCAN+rVV10 released this share of a whole cycle's measured heat, which includes the film's condensation: 72% for Al₂O₃. RPBE has no dispersion term, so can put a state that dispersion binds, as it does a large adsorbed molecule, far too high. The methods' agreement is therefore also counted without it. A value “on a cluster” is a hybrid's on the slab, corrected to the named method on a cluster that is cut from it, and so isn't independent of that hybrid's."], "members": [{"member": "Cl", "note": "Its own record lists a doubt.", "r²SCAN+rVV10": 1.02, "CCSD(T) on a cluster": 1.05, "HSE06-D3(BJ)": 0.98, "rev-vdW-DF2": 0.94, "RPBE": 1.01, "ωB97M-V": 0.96}, {"member": "OMe", "r²SCAN+rVV10": 1.29, "CCSD(T) on a cluster": 1.42, "HSE06-D3(BJ)": 1.46, "rev-vdW-DF2": 1.33, "RPBE": 1.58, "ωB97M-V": 1.35}], "agreement": {"margin": 0.03, "all methods but CCSD(T) on a cluster and RPBE": {"on_each_member's_sign": {"agree": 2, "disagree": 0}, "on_each_pair's_order": {"agree": 1, "disagree": 0}}, "all methods": {"on_each_member's_sign": {"agree": 2, "disagree": 0}, "on_each_pair's_order": {"agree": 1, "disagree": 0}}, "HSE06-D3(BJ) against r²SCAN+rVV10": {"on_each_member's_sign": {"agree": 2, "disagree": 0}, "on_each_pair's_order": {"agree": 1, "disagree": 0}, "mean_difference": 0.065, "mean_absolute_difference_as_percent_of_the_mean_size": 9.1, "mean_absolute_difference_in_changes_between_members_as_percent_of_their_mean_size": 77.8}, "rev-vdW-DF2 against r²SCAN+rVV10": {"on_each_member's_sign": {"agree": 2, "disagree": 0}, "on_each_pair's_order": {"agree": 1, "disagree": 0}, "mean_difference": -0.02, "mean_absolute_difference_as_percent_of_the_mean_size": 5.2, "mean_absolute_difference_in_changes_between_members_as_percent_of_their_mean_size": 44.4}, "ωB97M-V against r²SCAN+rVV10": {"on_each_member's_sign": {"agree": 2, "disagree": 0}, "on_each_pair's_order": {"agree": 1, "disagree": 0}, "mean_difference": 0.0, "mean_absolute_difference_as_percent_of_the_mean_size": 5.2, "mean_absolute_difference_in_changes_between_members_as_percent_of_their_mean_size": 44.4}, "CCSD(T) on a cluster against r²SCAN+rVV10": {"on_each_member's_sign": {"agree": 2, "disagree": 0}, "on_each_pair's_order": {"agree": 1, "disagree": 0}, "mean_difference": 0.08, "mean_absolute_difference_as_percent_of_the_mean_size": 6.9, "mean_absolute_difference_in_changes_between_members_as_percent_of_their_mean_size": 37.0}, "RPBE against r²SCAN+rVV10": {"on_each_member's_sign": {"agree": 2, "disagree": 0}, "on_each_pair's_order": {"agree": 1, "disagree": 0}, "mean_difference": 0.14, "mean_absolute_difference_as_percent_of_the_mean_size": 13.0, "mean_absolute_difference_in_changes_between_members_as_percent_of_their_mean_size": 111.1}}}, {"quantity": "the saddle's energy from the gas, in eV", "methods_and_checks": ["Plane-wave PAW DFT on slabs in the DFT code, with no zero-point terms. A learned potential proposed the structures, r²SCAN+rVV10 converged them, and any other method is a single point on those. This sort of step missed our check against measurements. Against 4 measured apparent activation energies, of silanes with silica's OH and of water with Al–CH₃, with zero-point terms added, r²SCAN+rVV10 was off by 0.27 eV on average (31% of their mean size), and too low in 2. On the same structures the error was 0.26 eV (30%) in HSE06-D3(BJ), 0.28 eV (33%) in rev-vdW-DF2, 0.48 eV (56%) in RPBE. Of 5 differences over 0.3 eV between those cases, r²SCAN+rVV10 had the right sign in 3, and was off by 0.45 eV (55%) on average. One reference was measured in supercritical CO₂, and one is our slope through two measured rates. No barrier of a metal precursor, or on a nitride, was checked. As a rough test of energies, one molecule's ligand exchanges in r²SCAN+rVV10 released this share of a whole cycle's measured heat, which includes the film's condensation: 72% for Al₂O₃. RPBE has no dispersion term, so can put a state that dispersion binds, as it does a large adsorbed molecule, far too high. The methods' agreement is therefore also counted without it. A value “on a cluster” is a hybrid's on the slab, corrected to the named method on a cluster that is cut from it, and so isn't independent of that hybrid's."], "members": [{"member": "Cl", "note": "Its own record lists a doubt.", "r²SCAN+rVV10": -0.34, "CCSD(T) on a cluster": -0.05, "HSE06-D3(BJ)": -0.2, "rev-vdW-DF2": -0.19, "RPBE": 0.54, "ωB97M-V": -0.16}, {"member": "OMe", "r²SCAN+rVV10": 0.05, "CCSD(T) on a cluster": 0.31, "HSE06-D3(BJ)": 0.27, "rev-vdW-DF2": 0.19, "RPBE": 1.03, "ωB97M-V": 0.23}], "agreement": {"margin": 0.03, "all methods but CCSD(T) on a cluster and RPBE": {"on_each_member's_sign": {"agree": 2, "disagree": 0}, "on_each_pair's_order": {"agree": 1, "disagree": 0}}, "all methods": {"on_each_member's_sign": {"agree": 1, "disagree": 1}, "on_each_pair's_order": {"agree": 1, "disagree": 0}}, "HSE06-D3(BJ) against r²SCAN+rVV10": {"on_each_member's_sign": {"agree": 2, "disagree": 0}, "on_each_pair's_order": {"agree": 1, "disagree": 0}, "mean_difference": 0.18, "mean_absolute_difference_as_percent_of_the_mean_size": 92.3, "mean_absolute_difference_in_changes_between_members_as_percent_of_their_mean_size": 20.5}, "rev-vdW-DF2 against r²SCAN+rVV10": {"on_each_member's_sign": {"agree": 2, "disagree": 0}, "on_each_pair's_order": {"agree": 1, "disagree": 0}, "mean_difference": 0.145, "mean_absolute_difference_as_percent_of_the_mean_size": 74.4, "mean_absolute_difference_in_changes_between_members_as_percent_of_their_mean_size": 2.6}, "ωB97M-V against r²SCAN+rVV10": {"on_each_member's_sign": {"agree": 2, "disagree": 0}, "on_each_pair's_order": {"agree": 1, "disagree": 0}, "mean_difference": 0.18, "mean_absolute_difference_as_percent_of_the_mean_size": 92.3, "mean_absolute_difference_in_changes_between_members_as_percent_of_their_mean_size": 0.0}, "CCSD(T) on a cluster against r²SCAN+rVV10": {"on_each_member's_sign": {"agree": 2, "disagree": 0}, "on_each_pair's_order": {"agree": 1, "disagree": 0}, "mean_difference": 0.275, "mean_absolute_difference_as_percent_of_the_mean_size": 141.0, "mean_absolute_difference_in_changes_between_members_as_percent_of_their_mean_size": 7.7}, "RPBE against r²SCAN+rVV10": {"on_each_member's_sign": {"agree": 1, "disagree": 1}, "on_each_pair's_order": {"agree": 1, "disagree": 0}, "mean_difference": 0.93, "mean_absolute_difference_as_percent_of_the_mean_size": 476.9, "mean_absolute_difference_in_changes_between_members_as_percent_of_their_mean_size": 25.6}}}, {"quantity": "the adsorption energy, in eV", "methods_and_checks": ["Plane-wave PAW DFT on slabs in the DFT code, with no zero-point terms. A learned potential proposed the structures, r²SCAN+rVV10 converged them, and any other method is a single point on those. This sort of step missed our check against measurements. Against 4 measured apparent activation energies, of silanes with silica's OH and of water with Al–CH₃, with zero-point terms added, r²SCAN+rVV10 was off by 0.27 eV on average (31% of their mean size), and too low in 2. On the same structures the error was 0.26 eV (30%) in HSE06-D3(BJ), 0.28 eV (33%) in rev-vdW-DF2, 0.48 eV (56%) in RPBE. Of 5 differences over 0.3 eV between those cases, r²SCAN+rVV10 had the right sign in 3, and was off by 0.45 eV (55%) on average. One reference was measured in supercritical CO₂, and one is our slope through two measured rates. No barrier of a metal precursor, or on a nitride, was checked. As a rough test of energies, one molecule's ligand exchanges in r²SCAN+rVV10 released this share of a whole cycle's measured heat, which includes the film's condensation: 72% for Al₂O₃. RPBE has no dispersion term, so can put a state that dispersion binds, as it does a large adsorbed molecule, far too high. The methods' agreement is therefore also counted without it. A value “on a cluster” is a hybrid's on the slab, corrected to the named method on a cluster that is cut from it, and so isn't independent of that hybrid's."], "members": [{"member": "Cl", "note": "Its own record lists a doubt.", "r²SCAN+rVV10": -1.27, "CCSD(T) on a cluster": -1.09, "HSE06-D3(BJ)": -1.15, "rev-vdW-DF2": -1.12, "RPBE": -0.47, "ωB97M-V": -1.12}, {"member": "OMe", "r²SCAN+rVV10": -1.25, "CCSD(T) on a cluster": -1.11, "HSE06-D3(BJ)": -1.18, "rev-vdW-DF2": -1.14, "RPBE": -0.55, "ωB97M-V": -1.12}], "agreement": {"margin": 0.03, "all methods but CCSD(T) on a cluster and RPBE": {"on_each_member's_sign": {"agree": 2, "disagree": 0}, "on_each_pair's_order": {"agree": 0, "disagree": 0, "too_close_to_tell": 1}}, "all methods": {"on_each_member's_sign": {"agree": 2, "disagree": 0}, "on_each_pair's_order": {"agree": 0, "disagree": 0, "too_close_to_tell": 1}}, "HSE06-D3(BJ) against r²SCAN+rVV10": {"on_each_member's_sign": {"agree": 2, "disagree": 0}, "on_each_pair's_order": {"agree": 0, "disagree": 0, "too_close_to_tell": 1}, "mean_difference": 0.095, "mean_absolute_difference_as_percent_of_the_mean_size": 7.5, "mean_absolute_difference_in_changes_between_members_as_percent_of_their_mean_size": null}, "rev-vdW-DF2 against r²SCAN+rVV10": {"on_each_member's_sign": {"agree": 2, "disagree": 0}, "on_each_pair's_order": {"agree": 0, "disagree": 0, "too_close_to_tell": 1}, "mean_difference": 0.13, "mean_absolute_difference_as_percent_of_the_mean_size": 10.3, "mean_absolute_difference_in_changes_between_members_as_percent_of_their_mean_size": null}, "ωB97M-V against r²SCAN+rVV10": {"on_each_member's_sign": {"agree": 2, "disagree": 0}, "on_each_pair's_order": {"agree": 0, "disagree": 0, "too_close_to_tell": 1}, "mean_difference": 0.14, "mean_absolute_difference_as_percent_of_the_mean_size": 11.1, "mean_absolute_difference_in_changes_between_members_as_percent_of_their_mean_size": null}, "CCSD(T) on a cluster against r²SCAN+rVV10": {"on_each_member's_sign": {"agree": 2, "disagree": 0}, "on_each_pair's_order": {"agree": 0, "disagree": 0, "too_close_to_tell": 1}, "mean_difference": 0.16, "mean_absolute_difference_as_percent_of_the_mean_size": 12.7, "mean_absolute_difference_in_changes_between_members_as_percent_of_their_mean_size": null}, "RPBE against r²SCAN+rVV10": {"on_each_member's_sign": {"agree": 2, "disagree": 0}, "on_each_pair's_order": {"agree": 0, "disagree": 0, "too_close_to_tell": 1}, "mean_difference": 0.75, "mean_absolute_difference_as_percent_of_the_mean_size": 59.5, "mean_absolute_difference_in_changes_between_members_as_percent_of_their_mean_size": null}}}, {"quantity": "the reaction energy, in eV", "methods_and_checks": ["Plane-wave PAW DFT on slabs in the DFT code, with no zero-point terms. A learned potential proposed the structures, r²SCAN+rVV10 converged them, and any other method is a single point on those. This sort of step missed our check against measurements. Against 4 measured apparent activation energies, of silanes with silica's OH and of water with Al–CH₃, with zero-point terms added, r²SCAN+rVV10 was off by 0.27 eV on average (31% of their mean size), and too low in 2. On the same structures the error was 0.26 eV (30%) in HSE06-D3(BJ), 0.28 eV (33%) in rev-vdW-DF2, 0.48 eV (56%) in RPBE. Of 5 differences over 0.3 eV between those cases, r²SCAN+rVV10 had the right sign in 3, and was off by 0.45 eV (55%) on average. One reference was measured in supercritical CO₂, and one is our slope through two measured rates. No barrier of a metal precursor, or on a nitride, was checked. As a rough test of energies, one molecule's ligand exchanges in r²SCAN+rVV10 released this share of a whole cycle's measured heat, which includes the film's condensation: 72% for Al₂O₃. RPBE has no dispersion term, so can put a state that dispersion binds, as it does a large adsorbed molecule, far too high. The methods' agreement is therefore also counted without it. A value “on a cluster” is a hybrid's on the slab, corrected to the named method on a cluster that is cut from it, and so isn't independent of that hybrid's."], "members": [{"member": "Cl", "note": "Its own record lists a doubt.", "r²SCAN+rVV10": -0.37, "HSE06-D3(BJ)": -0.27, "rev-vdW-DF2": -0.33, "RPBE": -0.22, "ωB97M-V": -0.36}, {"member": "OMe", "note": "In RPBE another of its products lies lower.", "r²SCAN+rVV10": -0.04, "HSE06-D3(BJ)": -0.04, "rev-vdW-DF2": -0.02, "RPBE": -0.17, "ωB97M-V": -0.02}], "agreement": {"margin": 0.03, "all methods but RPBE": {"on_each_member's_sign": {"agree": 1, "disagree": 0, "too_close_to_tell": 1}, "on_each_pair's_order": {"agree": 1, "disagree": 0}}, "all methods": {"on_each_member's_sign": {"agree": 1, "disagree": 0, "too_close_to_tell": 1}, "on_each_pair's_order": {"agree": 1, "disagree": 0}}, "HSE06-D3(BJ) against r²SCAN+rVV10": {"on_each_member's_sign": {"agree": 2, "disagree": 0}, "on_each_pair's_order": {"agree": 1, "disagree": 0}, "mean_difference": 0.05, "mean_absolute_difference_as_percent_of_the_mean_size": 24.4, "mean_absolute_difference_in_changes_between_members_as_percent_of_their_mean_size": 30.3}, "rev-vdW-DF2 against r²SCAN+rVV10": {"on_each_member's_sign": {"agree": 1, "disagree": 0, "too_close_to_tell": 1}, "on_each_pair's_order": {"agree": 1, "disagree": 0}, "mean_difference": 0.03, "mean_absolute_difference_as_percent_of_the_mean_size": 14.6, "mean_absolute_difference_in_changes_between_members_as_percent_of_their_mean_size": 6.1}, "ωB97M-V against r²SCAN+rVV10": {"on_each_member's_sign": {"agree": 1, "disagree": 0, "too_close_to_tell": 1}, "on_each_pair's_order": {"agree": 1, "disagree": 0}, "mean_difference": 0.015, "mean_absolute_difference_as_percent_of_the_mean_size": 7.3, "mean_absolute_difference_in_changes_between_members_as_percent_of_their_mean_size": 3.0}, "RPBE against r²SCAN+rVV10": {"on_each_member's_sign": {"agree": 2, "disagree": 0}, "on_each_pair's_order": {"agree": 1, "disagree": 0}, "mean_difference": 0.01, "mean_absolute_difference_as_percent_of_the_mean_size": 68.3, "mean_absolute_difference_in_changes_between_members_as_percent_of_their_mean_size": 84.8}}}]}